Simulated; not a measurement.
{"material": "amorphous Ge₄₂As₂₄Se₃₄", "nominal_atomic_percent": {"As": 24.0, "Ge": 42.0, "Se": 34.0}, "how_its_cells_were_made": "A learned potential (a NEP) cooled 6 melts of about 100 atoms (starting temperature 1200 K) at 0.7 K/ps, under 0.3 GPa, and another, PET-MAD, annealed them. VASP, in r²SCAN+rVV10 without spin, then relaxed each glass's atoms and volume at 0 K. The melts were cooled under a load, which was chosen to bring six trial glasses near their measured densities. So fast a quench leaves more disorder than a real glass has, and the composition may really crystallise or unmix.", "cells": 6, "density": {"method": "The volume that VASP's r²SCAN+rVV10 gave after the learned potential's quench.", "known_error": "It was about 4% under the measured density in 32 chalcogenide glasses and films.", "g_per_cm3": 4.88}, "thermal_conductivity": {"method": "Calculated by the harmonic theory of Allen and Feldman, in r²SCAN+rVV10 without spin, by our plane-wave PAW DFT code. That relaxed each cell's atoms again at its volume, to 0.003 eV/Å, and found its force constants by perturbation theory, at 300 eV and Γ. They were interpolated to 4×4×4 wavevectors, with the long-ranged forces of the Born charges. Those forces are left out in cells 1, 2, 5 and 6, where the filled and empty levels at that k-point, which may be a defect's, lie within 0.5 eV, and the levels there are smeared by 0.05 eV. A mode's diffusivity sums its couplings to the others by the heat flux, and we gave that sum's delta function a Gaussian's standard deviation of 0.44 to 0.47 meV, which is four spacings of the lower half of the modes. The modes have Bose–Einstein statistics, and the structure is frozen at every temperature. Anharmonicity, the long free paths of sound waves, any electrons' heat and a film's interfaces are left out.", "known_error": "It usually reads low, and it failed its check on changes. For about 35 chalcogenide glasses and films at room temperature, it gave a median of about 0.75 of the measured value, and 0.6 to 1.15 for eight in ten. Most bulk selenides read about 0.7, as did Ge₂Sb₂Te₅, the best-measured film, while one laboratory's films and two Te-rich glasses mostly read high. It followed the changes among bulk Ge–Ga–Se glasses, but among like tellurides it did worse than assuming none. Other temperatures are unchecked, and many such glasses soften or crystallise below 600 K.", "numerical_tests": "In tests on about ten chalcogenide cells, another k-point moved the value at 300 K by up to 4%, and the recommended 500 eV by about 1% at most. Leaving out the Born charges' forces lowered it by 2 to 6%. VASP's force constants, with our own sum, gave 7% more in one cell. Twice the atoms moved GeSe₂'s by −1 ± 3%.", "at_300_k_w_per_m_k": 0.211, "its_standard_error_over_the_cells": 0.005, "by_cell_at_300_k_w_per_m_k": {"1": 0.202, "2": 0.215, "3": 0.217, "4": 0.19, "5": 0.221, "6": 0.219}, "thermal_diffusivity_at_300_k_mm2_per_s": 0.138, "by_temperature_w_per_m_k": {"100 K": 0.185, "150 K": 0.2, "200 K": 0.206, "250 K": 0.209, "300 K": 0.211, "400 K": 0.212, "500 K": 0.213, "600 K": 0.214}}, "minimum_thermal_conductivity": {"method": "Cahill and Pohl's formula, for comparison, with the speeds of sound from Voigt's averages of VASP's r²SCAN+rVV10 elastic constants. For those a learned potential proposed how the ions follow a strain.", "known_error": "It reads high. For about 35 chalcogenides, the value at 300 K was a median 1.3 times the measured one, and 1.1 to 2.1 for eight in ten. Such cells' Young's moduli average about 14% under the measured ones, so the speeds are probably a little low.", "longitudinal_and_transverse_speeds_km_per_s": [3.08, 1.71], "at_300_k_w_per_m_k": 0.4, "at_high_temperature_w_per_m_k": 0.42}, "thermodynamics": {"method": "Our harmonic sums over the same r²SCAN+rVV10 modes of our DFT code, at constant volume.", "known_error": "They weren't checked against measurements. They leave out anharmonicity, expansion, the glass transition and the configurational entropy.", "heat_capacity_j_per_g_k": {"100 K": 0.223, "150 K": 0.271, "200 K": 0.294, "250 K": 0.306, "300 K": 0.314, "400 K": 0.321, "500 K": 0.325, "600 K": 0.327}, "vibrational_entropy_at_300_k_j_per_k_and_mole_of_atoms": 38.4, "zero_point_energy_mev_per_atom": 28.0}, "vibrations": {"method": "Our sums over the same harmonic r²SCAN+rVV10 modes and Allen–Feldman diffusivities of our DFT code, with the cells pooled. A participation ratio is 1 where all atoms share a mode's energy equally.", "known_error": "They weren't checked against measurements. In four cells of various glasses, VASP's wavenumbers agreed within about 5 cm⁻¹ (root mean square). So small a cell describes the lowest band poorly, and overstates a localised mode's participation ratio.", "columns": ["per cent of the modes", "their mean diffusivity in mm²/s", "per cent of the conductivity at 300 K", "their mean participation ratio at Γ", "per cent of the infrared intensity at Γ, by the Born charges of cells 3 and 4"], "by_wavenumber_per_cm": {"0 to 20": [1.0, 0.862, 6.5, 0.27, 0.2], "20 to 40": [5.2, 0.407, 16.1, 0.44, 1.2], "40 to 60": [8.8, 0.287, 19.3, 0.48, 2.2], "60 to 80": [10.8, 0.227, 18.7, 0.49, 3.7], "80 to 100": [10.6, 0.182, 14.6, 0.5, 4.3], "100 to 120": [8.8, 0.134, 8.9, 0.46, 4.1], "120 to 140": [5.1, 0.085, 3.2, 0.32, 4.5], "140 to 160": [4.0, 0.055, 1.6, 0.22, 8.2], "160 to 180": [5.3, 0.054, 2.1, 0.23, 10.4], "180 to 200": [6.2, 0.043, 1.9, 0.21, 11.8], "200 to 220": [6.4, 0.037, 1.7, 0.2, 9.1], "220 to 240": [8.0, 0.034, 1.9, 0.22, 12.6], "240 to 260": [8.8, 0.034, 2.0, 0.21, 12.9], "260 to 280": [7.3, 0.028, 1.4, 0.16, 10.7], "280 to 300": [3.5, 0.011, 0.3, 0.07, 4.2], "300 to 320": [0.3, 0.002, 0.0, 0.04, 0.0]}}, "run_times": ["r²SCAN+rVV10 relaxation, perturbation theory and Allen–Feldman sums in our DFT code, 4 runs (100 atoms): 790 to 880 s each on 16 vCPUs (AMD EPYC).", "r²SCAN+rVV10 relaxation, perturbation theory with a field and Allen–Feldman sums in our DFT code, 2 runs (100 atoms): 877 to 1,074 s each on 16 vCPUs (AMD EPYC)."]}